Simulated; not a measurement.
{"formula": "LiNiSi4O10", "space_group": "P2/c", "property": "magnetic ground state among collinear orders", "method": {"name": "r²SCAN+U (U = 2.4 eV on Ni)", "program": "dft", "known_error": "On oxides and halides with a U in our tests, it told rightly whether a magnet has a net moment or is an antiferromagnet in 158 of 184, missed measured ordered moments by 0.3 μB on average, and gave an order to 10 of 11 that really have none. Its competing phases and elements may have used any of our builds. Put on one zero, their energies agreed within 0.13 meV per atom in nine of ten, but about one magnetic run in fifty ended in another state."}, "notes": ["The moments are spins alone, and a site's is that within a sphere whose radius is about 0.4 of its atom's shortest bond.", "A label such as O3 counts that element's sites, in the structure's order.", "In our tests on oxides, the gap in r²SCAN with a U missed measured ones by 0.5 eV on average, and was about as often too wide as too narrow."], "caution": "Some of these results are doubtful; see the notes after them.", "values": {"magnetic_order": "antiferromagnetic", "kind_of_order_is_decided_in_this_method": false, "net_moment_μB_per_formula_unit": 0.0, "site_moments_μB": {"Ni": [2.0, -2.0], "O3": [0.16, -0.16], "O4": [0.16, -0.16]}, "list_of_orders": [{"order": "spins opposed in none of the Ni–Ni pairs at 5.19 Å, none at 6.43 Å and all at 7.71 Å", "energy_meV_per_magnetic_atom": -0.3}, {"order": "the ground state's order (spins opposed in none of the Ni–Ni pairs at 5.19 Å, all at 6.43 Å and none at 7.71 Å)", "energy_meV_per_magnetic_atom": -0.3}, {"order": "spins opposed in none of the Ni–Ni pairs at 5.19 Å, half at 6.43 Å and none at 7.71 Å", "energy_meV_per_magnetic_atom": -0.1}, {"order": "spins opposed in all of the Ni–Ni pairs at 5.19 Å, none at 6.43 Å and none at 7.71 Å", "energy_meV_per_magnetic_atom": -0.1}, {"order": "parallel spins", "energy_meV_per_magnetic_atom": 0}]}, "structure": {"cell": {"a": 7.707, "b": 5.189, "c": 11.86, "beta": 112.17}, "sites": [["Li", "2e", 0, 0.2609, 0.25], ["Ni", "2e", 0, 0.761, 0.25], ["Si", "4g", 0.2924, 0.0551, 0.6464], ["Si", "4g", 0.2928, 0.4502, 0.9977], ["O", "2b", 0.5, 0.5, 0], ["O", "2f", 0.5, 0.9491, 0.25], ["O", "4g", 0.1368, 0.0005, 0.7043], ["O", "4g", 0.1405, 0.4776, 0.8605], ["O", "4g", 0.2498, 0.3371, 0.5835], ["O", "4g", 0.2788, 0.1629, 0.0462]], "relaxed_in": "r²SCAN+U (U = 2.4 eV on Ni)", "starting_structure": "a calculated one from the Alexandria database"}, "ground_state": {"method": "r²SCAN+U", "program": "dft", "energy_above_hull_meV_per_atom": 71}, "notes_on_the_results": {"notes": ["By their coarse meshes of k-points, the list's energies can be several meV off.", "The lowest orders that were compared lie within 1 meV per magnetic atom of each other, so in this method the crystal would order only below about 10 K, if at all, unless other pairs of spins couple more strongly.", "The magnetic order is undecided, since the lowest states are too close to rank with confidence. One of them has a net moment of 3.0 μB per formula unit, and the values are for another. Spins are parallel out to 5.19 Å, and opposed in all of the Ni–Ni pairs at 6.43 Å and in all at 6.52 Å. The spins form alternating (001) layers, 5.5 Å apart.", "This is the lowest state found from 13 collinear starts. The list's distances and energies, per Ni, are from rougher runs with fewer k-points, on the structure relaxed from parallel spins. With the full k-points, and relaxed only where that promised a gain, this state lies 0.3 meV per Ni below parallel spins. Relaxing this order promised next to no gain, so its structure is the one to which the parallel start relaxed. In the rougher runs, an opposed order at −0.1 meV per Ni has a gap in r²SCAN+U that is 0.14 eV wider than parallel spins'. The list leaves out further states, from −0.1 up.", "The electrons with a U may settle in several states, and this is the lowest that a search found in this cell."]}}